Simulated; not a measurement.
{"formula": "SrCaF5", "space_group": "P4/mmm", "property": "Bader charges", "method": {"name": "r²SCAN, with Bader's analysis of the density", "program": "our DFT code", "known_error": "In our tests on over 100 crystals, our DFT code's and VASP's mean charges of an element differed by 0.01 e in the median, and by about 0.3 e at most, in perchlorates, where our DFT code's match a calculation with all the electrons."}, "notes": ["Sites are numbered by element in the order of the structure's list, and are given only where an element's atoms differ by 0.05 e or more.", "A Bader charge is not an oxidation state: in a salt it's usually smaller, and in an alloy it also counts how the atoms share the space.", "Our own script averages the atoms' charges, and gives any maximum of the density on a bond between two like atoms of a non-metal or metalloid to those atoms.", "Electrons between the atoms, as in an electride, count as an atom's unless the density has a maximum there.", "The remaining notes are on the crystal's structure and ground state.", "r²SCAN can give a metal moments that are too large, or that the real one lacks, and can choose the wrong order."], "caution": "The crystal's structure or ground state is in some doubt; see the notes after the results.", "structure": {"cell": {"a": 3.925, "c": 5.961}, "sites": [["Sr", "1a", 0, 0, 0], ["Ca", "1d", 0.5, 0.5, 0.5], ["F", "1c", 0.5, 0.5, 0], ["F", "4i", 0, 0.5, 0.2773]], "relaxed_in": "r²SCAN", "starting_structure": "a calculated one from the Alexandria database"}, "values": {"mean_charges_e": {"Sr": 1.74, "Ca": 1.7, "F": -0.69}, "charges_of_unlike_sites_e": {"F1": -0.38, "F2": -0.76}, "mean_basin_volumes_Å3": {"Sr": 15.2, "Ca": 11.3, "F": 13.0}}, "ground_state": {"method": "r²SCAN", "program": "our DFT code", "energy_above_hull_meV_per_atom": 88, "magnetic_order": "ferromagnetic", "kind_of_order_is_decided_in_this_method": false}, "notes_on_the_results": {"notes": ["The remaining notes are on the crystal's structure and ground state.", "The magnetic order is undecided, since the lowest states are too close to rank with confidence.", "The crystal's carriers and moments are those of holes in its anions' p bands. A functional without exact exchange spreads such holes too far, and so can a hybrid on the same symmetric structure. A real crystal would probably trap them, on single anions or in bonds between two, and not be a magnetic metal."]}, "run_times": {"this_property": ["Our DFT code, r²SCAN single point with Bader charges (7 atoms, 972 k-points, spin-polarised): 29 s on 4 vCPUs (AMD EPYC)."]}}